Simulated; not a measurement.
{"formula": "Ba3Ga3TaSi2O14", "space_group": "P321", "property": "surface energy and band edges", "of": {"face": "(1 1 -2 0)", "terminations": ["2 Ba, with 2 O at 0.35 Å beneath it as cut", "Ga, with 2 O at 0.69 Å beneath it as cut"]}, "method": {"name": "r²SCAN on a slab, with HSE06 for the band edges that are marked so", "program": "dft", "known_error": "We haven't tested such a face's values against measurement."}, "notes": ["The surface stress is rough: in our test on one face of a metal, it went from 0.8 to 1.9 N/m with the mesh and the thickness.", "The cut breaks 10.4 Ba–O (2.69 to 3.02 Å) and 5.2 Ga–O (1.82 to 1.87 Å) bonds per nm², for the two new faces together.", "The slab's two sides differ, so its energy and stress are their means, and any pair of numbers is in the order of the terminations.", "The slab is bare and stoichiometric. A learned potential (PET-OMat) chose its cut and starting positions, from which r²SCAN relaxed it, with its middle held. A reconstruction may have been missed.", "The values leave out spin–orbit coupling.", "The remaining notes are on the crystal's structure and ground state.", "In a wide-gap oxide of Ti, V, Nb, Ta, Mo or W, the gap in r²SCAN is typically 0 to 15% below the measured edge of absorption, by our tests."], "caution": "Some of these results are doubtful; see the notes after them.", "structure": {"cell": {"a": 8.538, "c": 5.195}, "sites": [["Ba", "3e", 0.4311, 0, 0], ["Ga", "3f", 0.7441, 0, 0.5], ["Ta", "1a", 0, 0, 0], ["Si", "2d", "1/3", "2/3", 0.4808], ["O", "2d", "1/3", "2/3", 0.7878], ["O", "6g", 0.1074, 0.2171, 0.7741], ["O", "6g", 0.176, 0.7014, 0.3553]], "relaxed_in": "r²SCAN", "starting_structure": "a measured one from the Crystallography Open Database", "slab": {"atoms": 115, "thickness_A": 21.3, "surface_cell": {"a": 5.2, "b": 14.79, "gamma": 90.0}}}, "values": {"mean_surface_energy_J_per_m2": 1.37, "ionisation_energy_eV": null, "electron_affinity_eV": null, "mean_tensile_surface_stress_averaged_over_directions_N_per_m": 0.1, "outer_atoms_move_out_from_slab_middle_A": [{"Ba": -0.22}, {"Ga": -0.11}]}, "ground_state": {"method": "r²SCAN", "program": "dft", "energy_above_hull_meV_per_atom": 0, "magnetic_order": "none"}, "notes_on_the_results": {"notes": ["Once relaxed, the slab seems to have an electric field inside, which tilts its levels from one face to the other. So its levels are unreliable, and aren't given as values.", "Relaxing forms new Ga–O bonds of 1.96 Å in place of severed ones.", "The slab has no gap, because its faces have states of their own or charge passes between them. Moments or a larger reconstruction could open a gap and lower the energy."]}, "run_times": {"this_property": ["The learned potential PET-OMat, first guess at the structure, which DFT may not use (23 atoms): 14 s on 4 vCPUs (AMD EPYC).", "The learned potential PET-OMat, screening and relaxations of candidate slabs, 4 runs (at most 128 atoms): from 1.9 min (1 face) to 11 min (12 faces) on 16 vCPUs, summing to 18 min.", "r²SCAN relaxation in a fixed cell, 5 runs (cell with vacuum): from 29 s (46 atoms, 8 k-points, 7 steps) to 5.5 min (115 atoms, 21 k-points, 8 steps) on 16 vCPUs (AMD EPYC), summing to 9.6 min.", "r²SCAN single point, 16 runs: from 19 s (46 atoms, 12 k-points, cell with vacuum) to 9.5 min (138 atoms, 36 k-points, cell with vacuum) on 16 vCPUs (AMD EPYC), summing to 52 min.", "r²SCAN single point, 4 runs (23 atoms): from 18 s (48 k-points) to 55 s (72 k-points) on 4 vCPUs (AMD EPYC), summing to 2.4 min.", "r²SCAN single point with band energies (69 atoms, 12 k-points, bands at 22 k-points, cell with vacuum): 2.2 min on 16 vCPUs (Intel Xeon).", "r²SCAN single point with band energies, 2 runs (23 atoms, bands at 1 k-point): 13 s (18 k-points) and 13 s (36 k-points) on 4 vCPUs (AMD EPYC).", "HSE06 single point with band energies (23 atoms, 18 k-points, bands at 3 k-points): 36 s on 16 vCPUs (AMD EPYC).", "HSE06 single point (69 atoms, 8 k-points, cell with vacuum): 5.1 min on 16 vCPUs (AMD EPYC).", "Together these used 24 vCPU-hours.", "These runs were for 5 cuts of its faces together."]}}